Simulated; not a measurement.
{"formula": "TlPbSbBr6", "space_group": "P-31c", "property": "band gap", "method": {"name": "HSE06, without phonons or spin–orbit coupling, but for the values that name the coupling", "program": "dft", "known_error": "In our tests on ten halides of Tl or Pb, HSE06 without spin–orbit coupling missed the measured gap by 0.3 eV on average, either way."}, "notes": ["HSE06's band edges were sought on its k-mesh, at points where the ground state's bands lie at or near their edges, and where its own levels pointed to a narrower gap. So a place that symmetry doesn't fix is usually taken from those bands, and is only rough.", "The change that spin–orbit coupling makes to the gap is from HSE06 made self-consistent with it.", "In our tests on five halides of Tl or Pb, HSE06's gap with the coupling was 0.4 to 1.0 eV narrower than the measured one.", "Coordinates of k are in the reciprocal axes of the conventional cell."], "values": {"band_gap_eV": 2.7, "gap_type": "indirect, but nearly direct", "valence_top_at": "Γ", "conduction_bottom_at": "near k = (0.46, −0.23, 0.38)", "least_direct_gap_eV": 2.71, "least_direct_gap_at": "Γ", "band_gap_with_spin_orbit_eV": 2.44, "gap_type_with_spin_orbit": "direct, or nearly so", "least_direct_gap_with_spin_orbit_eV": 2.44}, "structure": {"cell": {"a": 7.51, "c": 13.662}, "sites": [["Tl", "2b", 0, 0, 0], ["Pb", "2c", "1/3", "2/3", 0.25], ["Sb", "2d", "2/3", "1/3", 0.25], ["Br", "12i", 0.0215, 0.3763, 0.6274]], "relaxed_in": "r²SCAN+rVV10", "starting_structure": "a calculated one from the Alexandria database"}, "ground_state": {"method": "r²SCAN+rVV10", "program": "dft", "energy_above_hull_meV_per_atom": 52, "band_gap_eV": 2.32, "band_gap_with_spin_orbit_eV": 2.07, "magnetic_order": "none"}, "run_times": {"this_property": ["HSE06 single point with band energies (18 atoms, 18 k-points, bands at 3 k-points): 27 s on 32 vCPUs (AMD EPYC).", "HSE06 single point with band energies (18 atoms, 12 k-points, bands at 1 k-point): 15 s on 16 vCPUs (AMD EPYC).", "HSE06+SOC single point with band energies (18 atoms, 12 k-points, bands at 1 k-point): 77 s on 32 vCPUs (AMD EPYC).", "Together these used 59 vCPU-minutes."]}}